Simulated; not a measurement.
{"formula": "Rb2HgSnTe4", "space_group": "I-42m", "property": "surface energy and band edges", "of": {"face": "(1 0 1)", "terminations": ["Te, with RbSn at 0.37 Å beneath it as cut", "Te, with RbHg at 0.50 Å beneath it as cut"]}, "method": {"name": "r²SCAN+rVV10 on a slab", "program": "dft"}, "notes": ["The cut breaks 7.9 Rb–Te (3.70 to 3.79 Å), 2.0 Hg–Te (2.89 Å) and 2.0 Sn–Te (2.78 Å) bonds per nm², for the two new faces together.", "The slab's two sides differ, so its energy and stress are their means, and any pair of numbers is in the order of the terminations.", "The slab is bare and stoichiometric. A learned potential (PET-OMat) chose its cut.", "The values leave out spin–orbit coupling.", "The remaining notes are on the crystal's structure and ground state.", "Without spin–orbit coupling, a narrow gap in r²SCAN+rVV10 of a compound of Sb, Te, Hg or Tl can be too wide as well as too narrow.", "With spin–orbit coupling a gap in r²SCAN+rVV10 is usually too narrow, so it needn't be nearer the real one than the gap without."], "caution": "Some of these results are doubtful; see the notes after them.", "values": {"mean_surface_energy_J_per_m2": null, "ionisation_energy_eV": null, "electron_affinity_eV": null}, "structure": {"cell": {"a": 8.789, "c": 7.418}, "sites": [["Rb", "4c", 0, 0.5, 0], ["Hg", "2a", 0, 0, 0], ["Sn", "2b", 0, 0, 0.5], ["Te", "8i", 0.1726, 0.1726, 0.2615]], "relaxed_in": "r²SCAN+rVV10", "starting_structure": "a measured one from the Crystallography Open Database", "slab": {"atoms": 32, "thickness_A": 22.7, "surface_cell": {"a": 7.24, "b": 7.24, "gamma": 105.2}}}, "ground_state": {"method": "r²SCAN+rVV10", "program": "dft", "energy_above_hull_meV_per_atom": 0, "magnetic_order": "none"}, "notes_on_the_results": {"notes": ["As cut, the slab has an electric field inside, from a polar cut or from charge that passes between its sides, and it wasn't relaxed. Another termination of this face needn't have one. Such a field tilts a slab's levels, and makes its energy depend on its thickness. So its figures are unreliable, and none is given as a value."], "on_the_method": {"known_error": "None applies, since it gives no value."}}, "run_times": {"this_property": ["The learned potential PET-OMat, first guess at the structure, which DFT may not use (8 atoms): 8 s on 4 vCPUs (Intel Xeon).", "The learned potential PET-OMat, screening and relaxations of candidate slabs, 3 runs (at most 128 atoms): from 41 s (1 face) to 4.8 min (12 faces) on 16 vCPUs, summing to 7.3 min.", "r²SCAN+rVV10 relaxation in a fixed cell, 5 runs (cell with vacuum): from 28 s (40 atoms, 6 k-points, 4 steps) to 3.0 min (64 atoms, 6 k-points, 14 steps) on 16 vCPUs (AMD EPYC), summing to 5.7 min.", "r²SCAN+rVV10 relaxation in a fixed cell (24 atoms, 9 k-points, cell with vacuum, 5 steps): 82 s on 4 vCPUs (AMD EPYC).", "r²SCAN+rVV10 single point, 8 runs: from 6 s (8 atoms, 54 k-points) to 51 s (16 atoms, 72 k-points) on 4 vCPUs, summing to 3.7 min.", "r²SCAN+rVV10 single point, 8 runs: from 23 s (32 atoms, 9 k-points, cell with vacuum) to 2.4 min (32 atoms, 64 k-points, cell with vacuum) on 16 vCPUs (AMD EPYC), summing to 7.6 min.", "r²SCAN+rVV10 single point with band energies, 3 runs (cell with vacuum): from 47 s (40 atoms, 9 k-points, bands at 16 k-points) to 3.2 min (64 atoms, 12 k-points, bands at 14 k-points) on 16 vCPUs (AMD EPYC), summing to 4.8 min.", "r²SCAN+rVV10 single point with band energies, 2 runs (8 atoms, bands at 1 k-point): 8 s (3×3×3 k-mesh) and 11 s (45 k-points) on 4 vCPUs (AMD EPYC).", "HSE06 single point with band energies (8 atoms, 45 k-points, bands at 5 k-points): 24 s on 16 vCPUs (AMD EPYC).", "HSE06 single point, 3 runs (4 k-points, cell with vacuum): from 42 s (24 atoms) to 3.3 min (48 atoms) on 16 vCPUs (AMD EPYC), summing to 5.0 min.", "Together these used 8.6 vCPU-hours.", "These runs were for 4 cuts of its faces together."]}}